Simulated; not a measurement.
{"formula": "Li2CdI4", "space_group": "I-4", "property": "phonon spectrum", "method": {"name": "harmonic phonons by finite displacements in r²SCAN+rVV10", "program": "The DFT code for the forces and phonopy 4.13 for the interpolation, with our own scripts for the force constants and sums", "known_error": "In our tests of r²SCAN on insulators without moments, the highest optical frequency at Γ, without any longitudinal shift, was typically 1.3% from the measured one (91 crystals) and the entropy at 298 K 1.2% (62), with nine in ten within about 6 and 4%, but one soft polar mode was 30% too low."}, "notes": ["The force constants are from frozen waves at 4 distinct wavevectors, on a superlattice that is at least 12 Å across.", "The LO–TO splitting is from Born charges and ε∞ found by perturbation theory with r²SCAN.", "The optical frequencies at Γ are without the shift of the longitudinal modes.", "The sums over the modes are given whether or not the crystal survives to each temperature, and leave out anharmonicity and thermal expansion.", "An instability between the calculated wavevectors could be missed, as could a weak one to a uniform strain.", "The Debye temperature is that of a Debye spectrum with the same mean frequency, and can lie far from the usual one, which rests on the sound waves.", "The dispersion's lines are in the reciprocal axes of the conventional cell, and run from Γ up to the wave that doubles the primitive cell. A point with * is interpolated, which is least sure for the lowest branches, and can make a real mode imaginary. At ζ = 0 the longitudinal modes have their shift for that direction.", "Wavevectors q are in the reciprocal axes of the conventional cell.", "The values leave out spin–orbit coupling.", "The remaining notes are on the crystal's structure and ground state.", "The gap of a halide in r²SCAN+rVV10 is typically 25 to 35% too narrow, by our tests.", "With spin–orbit coupling a gap in r²SCAN+rVV10 is usually too narrow, so it needn't be nearer the real one than the gap without."], "values": {"has_imaginary_modes": false, "highest_frequency_cm-1": 322, "optical_frequencies_at_gamma_cm-1": [40, 40, 49, 52, 52, 59, 65, 84, 117, 139, 139, 146, 264, 272, 272, 297, 297, 312], "highest_longitudinal_frequency_at_gamma_cm-1": 322, "frequencies_at_zone_boundary_cm-1": {"q = (1/2, 1/2, 0)": [24, 24, 26, 29, 34, 36, 46, 52, 62, 79, 80, 116, 140, 141, 149, 260, 280, 289, 291, 299, 322], "q = (1/2, 0, 1/2)": [26, 31, 36, 38, 42, 45, 50, 55, 58, 66, 76, 113, 142, 143, 148, 263, 271, 285, 295, 306, 320], "q = (0, 0, 1)": [28, 28, 34, 34, 37, 45, 46, 46, 48, 72, 78, 117, 139, 139, 154, 268, 268, 289, 308, 308, 317]}, "dispersion_cm-1": {"(ζ, 0, 0)": {"ζ = 0": [0, 0, 0, 40, 42, 49, 52, 52, 59, 65, 84, 117, 139, 146, 148, 264, 272, 280, 297, 312, 322], "ζ = 1/4*": [18, 19, 26, 39, 42, 46, 49, 54, 59, 65, 81, 115, 140, 145, 148, 263, 272, 281, 297, 308, 321], "ζ = 1/2*": [27, 32, 33, 34, 45, 48, 51, 54, 55, 67, 76, 113, 142, 144, 147, 262, 271, 286, 295, 306, 319], "ζ = 3/4*": [29, 31, 33, 39, 41, 43, 48, 50, 52, 72, 75, 114, 140, 143, 150, 266, 270, 286, 302, 308, 317], "ζ = 1": [28, 28, 34, 34, 37, 45, 46, 46, 48, 72, 78, 117, 139, 139, 154, 268, 268, 289, 308, 308, 317]}, "(ζ, ζ, 0)": {"ζ = 0": [0, 0, 0, 40, 42, 49, 52, 52, 59, 65, 84, 117, 139, 146, 148, 264, 272, 280, 297, 312, 322], "ζ = 1/8*": [9, 15, 21, 40, 43, 45, 50, 54, 58, 66, 82, 116, 139, 146, 148, 263, 274, 280, 298, 310, 320], "ζ = 1/4*": [17, 28, 34, 37, 38, 42, 47, 53, 58, 69, 81, 115, 140, 145, 148, 261, 277, 281, 298, 307, 317], "ζ = 3/8*": [22, 27, 31, 35, 36, 38, 41, 52, 61, 75, 81, 116, 140, 143, 148, 260, 279, 284, 295, 301, 319], "ζ = 1/2": [24, 24, 26, 29, 34, 36, 46, 52, 62, 79, 80, 116, 140, 141, 149, 260, 280, 289, 291, 299, 322]}, "(0, 0, ζ)": {"ζ = 0": [0, 0, 0, 40, 40, 51, 52, 52, 60, 65, 84, 117, 139, 139, 154, 272, 272, 290, 297, 297, 318], "ζ = 1/4*": [9, 9, 14, 39, 39, 49, 51, 51, 57, 67, 83, 117, 139, 139, 154, 271, 271, 290, 299, 299, 318], "ζ = 1/2*": [17, 17, 26, 38, 38, 47, 49, 49, 53, 70, 82, 116, 139, 139, 154, 270, 270, 290, 303, 303, 318], "ζ = 3/4*": [24, 24, 35, 36, 36, 45, 47, 47, 49, 72, 79, 117, 139, 139, 154, 268, 268, 289, 306, 306, 318], "ζ = 1": [28, 28, 34, 34, 37, 45, 46, 46, 48, 72, 78, 117, 139, 139, 154, 268, 268, 289, 308, 308, 317]}}, "density_of_states": {"bin_width_cm-1": 20, "percent_of_modes": [1, 20, 20, 9, 1, 5, 2, 13, 0, 0, 0, 0, 0, 9, 9, 10, 1]}, "mean_frequency_cm-1": 133, "mean_frequency_by_element_cm-1": {"Li": 282, "Cd": 95, "I": 68}, "debye_temperature_of_the_mean_frequency_K": 255, "widest_gap_cm-1": 106, "branch_groups": [{"branches": 11, "range_cm-1": [0, 84], "kinetic_energy_percent": {"I": 85, "Cd": 13}}, {"branches": 1, "range_cm-1": [113, 117], "kinetic_energy_percent": {"I": 99}}, {"branches": 3, "range_cm-1": [139, 154], "kinetic_energy_percent": {"Cd": 53, "I": 47}}, {"branches": 6, "range_cm-1": [260, 322], "kinetic_energy_percent": {"Li": 96}}], "zero_point_energy_meV_per_atom": 24.8, "vibrational_free_energy_meV_per_atom": {"50 K": 22, "100 K": 13, "200 K": -18, "298 K": -60, "600 K": -233, "1000 K": -521}, "vibrational_entropy_J_per_K_mol_atoms": {"50 K": 11.8, "100 K": 22.5, "200 K": 36.6, "298 K": 45.8, "600 K": 62.7, "1000 K": 75.4}, "isochoric_heat_capacity_J_per_K_mol_atoms": {"50 K": 12.8, "100 K": 18.0, "200 K": 22.3, "298 K": 23.6, "600 K": 24.6, "1000 K": 24.8}, "isochoric_specific_heat_at_298_K_J_per_g_K": 0.261, "mean_on_site_force_constant_N_per_m": {"Li": 33, "Cd": 81, "I": 52}, "rms_displacement_along_one_axis_at_298_K_Å": {"Li": 0.208, "Cd": 0.184, "I": 0.183}, "rms_displacement_along_one_axis_at_0_K_Å": {"Li": 0.102, "Cd": 0.052, "I": 0.053}, "rms_displacement_by_axis_at_298_K_Å": {"Li": {"c": 0.207, "perpendicular to c": 0.209}, "Cd": {"c": 0.184, "perpendicular to c": 0.184}, "I": {"c": 0.179, "perpendicular to c": 0.185}}}, "structure": {"cell": {"a": 6.277, "c": 12.663}, "sites": [["Li", "2a", 0, 0, 0], ["Li", "2c", 0, 0.5, 0.25], ["Cd", "2b", 0, 0, 0.5], ["I", "8g", 0.2365, 0.2555, 0.8683]], "relaxed_in": "r²SCAN+rVV10", "starting_structure": "a calculated one from the Open Quantum Materials Database"}, "ground_state": {"method": "r²SCAN+rVV10", "program": "dft", "energy_above_hull_meV_per_atom": 18, "magnetic_order": "none"}, "notes_on_the_results": {"notes": ["The zone's boundary is listed only where a wave doubles the cell. The softest mode there has 76% of its kinetic energy on I and 21% on Cd. Li moves furthest."]}, "run_times": {"this_property": ["r²SCAN+rVV10 single point (7 atoms, 128 k-points): 35 s on 4 vCPUs (Intel Xeon).", "r²SCAN+rVV10 single point, 50 runs: from 14 s (7 atoms, 128 k-points) to 37 s (14 atoms, 64 k-points) on 16 vCPUs (Intel Xeon), summing to 22 min.", "r²SCAN DFPT permittivity and Born charges with their ground state (7 atoms, 36 k-points, further k-points of its own for the field's response): 38 s on 4 vCPUs (Intel Xeon).", "phonopy, phonon spectrum and thermal properties from given force constants (7 atoms): 2 s on 4 vCPUs (AMD EPYC).", "phonopy, phonon density of states from given force constants (7 atoms): 2 s on 4 vCPUs (AMD EPYC).", "phonopy, phonon dispersion from given force constants (7 atoms): 2 s on 4 vCPUs (AMD EPYC).", "Together these used 5.9 vCPU-hours."]}}